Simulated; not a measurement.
{"material": "Pm-3m LiTl(100) on Fm-3m ThN(100)", "family": "joints between two conductors", "design": {"substrate": "ThN", "film": "LiTl", "fit": 1}, "method": "One abrupt interface between two stoichiometric slabs in vacuum, at 0 K, with the film strained to the substrate. Indices are on the axes of each space group's standard setting. Each crystal was relaxed beforehand in r²SCAN+rVV10 in VASP. The learned potential PET-MAD ranked its faces and endings, and with D3 chose the arrangement, and but for magnetic metals and some other magnets set the film's thinning and inner displacements and each slab's far face, which DFT holds as they are. r²SCAN+rVV10 in our DFT code (PAW, 480 eV, dipole correction) relaxed up to 6 Å on each side of the interface, and the same atoms of each slab alone, for up to three pairs of endings. The values are those of the pair with the highest work of separation less the cost of its two cuts, which is the potential's less what the bare slabs gain in DFT.", "check_against_measurements": {"summary": "The works were compared with published values for 30 pairs. The 6 pairs of solid elements, whose values rest on estimated surface energies, were 0.27 J/m² off (root mean square), but the 24 of a metal on a carbide, nitride or boride, mostly measured as liquid drops and then raised by 28% (the median by which the solid metals' calculated surface energies exceed their liquids' measured surface tensions), were 1.3 J/m² too high on average, and their differences hardly beat predicting none (1.15 against 1.26 J/m²). The work functions of 41 faces, nearly all of elements, were 0.31 eV off, and 0.11 eV too low on average. Works between other compounds, and the distance, are unchecked. About a fifth of the library was added after this comparison: most of its magnets, ordered alloys and semimetals, every crystal of over 24 atoms, and those with Pr, Nd or a noble gas.", "properties": {"work of separation": {"bar": "missed, with an error in a change of 1.18 J/m², against a bar of 0.45 and 1.44 for predicting no change", "least_change_taken_as_resolved": "1.45 J/m²"}, "contact potential": {"bar": "missed, with an error in a change of 0.41 eV, against a bar of 0.30 and 0.82 for predicting no change", "least_change_taken_as_resolved": "0.45 eV"}}}, "warnings": ["Nothing tests how far the two crystals would react in time, or whether this interface could be grown. Other faces, endings or oxygen contents can give very different values."], "substrate": {"formula": "ThN", "space_group": "Fm-3m", "lattice_lengths_A": [5.16, 5.16, 5.16], "face": "(100)", "cells_in_the_ending": 1, "outer_planes_before_relaxing": "ThN, ThN at 2.6 Å", "on_the_relaxed_bare_face": "each element's outermost atom lies at a depth of 0.0 Å for N and 0.0 Å for Th", "bare_work_function_eV": 2.4}, "film": {"formula": "LiTl", "space_group": "Pm-3m", "lattice_lengths_A": [3.43, 3.43, 3.43], "face": "(100)", "cells_in_the_ending": 1, "outer_planes_before_relaxing": "Tl, Li at 1.7 Å", "on_the_relaxed_bare_face": "each element's outermost atom lies at a depth of 0.0 Å for Tl and 1.8 Å for Li", "note": "The lattice lengths are the unstrained crystal's, and the bare levels the strained film's.", "bare_work_function_eV": 3.82}, "fit": "9 cells of LiTl(100) on 8 of ThN(100), with [001] along [001], in 106.5 Å² and 152 atoms; the film is strained by +0.3% and +0.3% in the plane and −0.1% along its normal", "values": {"work_of_separation_J_per_m2": 1.41, "shortest_distance_across_A": 3.3, "contact_potential_eV": 1.42}, "standard_errors": {}, "definitions": {"work_of_separation_J_per_m2": "The energy to part the interface into two relaxed slabs, with the film still strained.", "shortest_distance_across_A": "The shortest distance between an atom of the substrate and one of the film.", "contact_potential_eV": "The film's work function less the substrate's, on the bare faces that join."}, "search": ["the learned potential PET-MAD, with D3's dispersion, relaxed 32 placings of 2 pairs of endings, and has a work of separation of 1.28 J/m² for this one", "ThN ends, before relaxing and in one cell of its face, in ThN, ThN at 2.6 Å", "LiTl ends, before relaxing and in one cell of its face, in Tl, Li at 1.7 Å"], "other_endings": ["in the same DFT with LiTl ending in Li, Tl at 1.7 Å, which ranks 0.23 J/m² behind: contact potential +0.32 eV and work of separation 1.19 J/m², with a bare work function of 2.72 eV for LiTl and Li–N nearest across (its joined cell's furthest atom, of Li, moved 1.83 Å; less sure, for a rearranged joined cell)"], "bonding": "shortest distance across 3.30 Å (Tl–Th, the film's atom first); contacts within 1.17 times their covalent radii and 0.7 Å of both atoms' shortest: Tl–Th 19.7 per nm² at 3.30–3.95 Å", "structure": {"cell_A": [[7.298, 7.298, 0.0], [-7.298, 7.298, 0.0], [0.0, 0.0, 38.4]], "symbols": "Th N Th N Th N Th N Th N Th N Th N Th N Th N Th N Th N Th N Th N Th N Th N Th N Th N Th N Th N Th N Th N Th N Th N Th N Th N Th N Th N Th N Th N Th N Th N Th N Th N Th N Th N Th N Th N Th N Th N Th N Li Tl Li Tl Li Tl Li Tl Li Tl Li Tl Li Tl Li Tl Li Tl Li Tl Li Tl Li Tl Li Tl Li Tl Li Tl Li Tl Li Tl Li Tl Li Tl Li Tl Li Tl Li Tl Li Tl Li Tl Li Tl Li Tl Li Tl Li Tl Li Tl Li Tl Li Tl Li Tl Li Tl Li Tl Li Tl Li Tl", "substrate_atoms": 80, "positions_from_the_learned_potential_A": [[3.65, 10.94, 6.89], [-1.82, 5.48, 6.95], [-1.82, 5.47, 9.41], [-3.65, 3.65, 9.26], [-3.65, 3.65, 11.91], [-1.82, 5.47, 11.91], [-1.8, 5.49, 14.43], [-3.65, 3.65, 14.54], [3.65, 10.94, 17.01], [-1.88, 5.41, 16.81], [-3.65, 7.29, 6.89], [-1.82, 9.13, 6.95], [-1.82, 9.12, 9.41], [-3.65, 7.3, 9.26], [-3.65, 7.3, 11.91], [-1.82, 9.12, 11.91], [-1.81, 9.1, 14.43], [-3.64, 7.3, 14.55], [-3.63, 7.29, 17.05], [-1.88, 9.19, 16.81], [0.0, 14.59, 6.89], [-5.47, 9.13, 6.95], [-5.47, 9.12, 9.41], [-7.29, 7.3, 9.26], [0.0, 0.0, 11.91], [1.82, 1.82, 11.91], [-5.47, 9.12, 14.41], [0.0, 0.0, 14.53], [-7.29, 7.3, 17.07], [1.76, 1.78, 16.81], [0.0, 3.65, 6.89], [1.83, 5.48, 6.95], [1.83, 5.47, 9.41], [0.0, 3.65, 9.26], [0.0, 3.65, 11.91], [1.82, 5.47, 11.91], [1.81, 5.49, 14.43], [0.0, 3.66, 14.55], [-0.0, 3.65, 17.06], [1.89, 5.43, 16.81], [0.0, 7.29, 6.89], [1.83, 9.13, 6.95], [1.83, 9.12, 9.41], [0.0, 7.3, 9.26], [0.0, 7.3, 11.91], [1.82, 9.12, 11.91], [1.8, 9.1, 14.43], [0.0, 7.3, 14.61], [0.01, 7.3, 17.2], [1.88, 9.18, 16.81], [0.0, 10.94, 6.89], [-5.47, 5.48, 6.95], [1.83, 12.77, 9.41], [0.0, 10.95, 9.26], [-0.0, 10.95, 11.91], [-5.47, 5.47, 11.91], [1.83, 12.77, 14.41], [0.0, 10.94, 14.55], [-0.0, 10.93, 17.06], [-5.53, 5.54, 16.81], [-3.65, 10.94, 6.89], [-1.82, 12.77, 6.95], [-1.82, 12.77, 9.41], [-3.65, 10.95, 9.26], [3.65, 3.65, 11.91], [5.47, 5.47, 11.91], [-1.83, 12.77, 14.41], [-3.65, 10.95, 14.54], [-3.65, 10.94, 17.01], [5.54, 5.55, 16.81], [3.65, 7.29, 6.89], [-1.82, 1.83, 6.95], [5.48, 9.12, 9.41], [3.65, 7.3, 9.26], [3.65, 7.3, 11.91], [-1.82, 1.82, 11.91], [5.47, 9.12, 14.41], [3.65, 7.3, 14.55], [3.64, 7.29, 17.06], [-1.75, 1.78, 16.81], [-2.43, 9.72, 31.51], [0.0, 9.72, 30.05], [-2.42, 9.72, 28.35], [0.01, 9.72, 26.69], [-2.42, 9.72, 24.98], [0.01, 9.74, 23.27], [-2.51, 9.8, 21.55], [0.0, 9.59, 20.05], [0.0, 12.15, 31.51], [2.44, 12.15, 30.05], [0.01, 12.15, 28.35], [-4.85, 4.85, 26.69], [0.01, 12.15, 24.98], [2.45, 12.14, 23.27], [0.0, 12.12, 21.69], [2.22, 12.35, 19.71], [-4.86, 7.29, 31.51], [-2.43, 7.29, 30.05], [-4.85, 7.29, 28.35], [-2.42, 7.29, 26.69], [-4.85, 7.29, 24.98], [-2.45, 7.28, 23.26], [-4.82, 7.29, 21.67], [-2.28, 7.29, 20.04], [0.0, 7.29, 31.51], [2.44, 7.29, 30.05], [0.01, 7.29, 28.35], [2.45, 7.29, 26.69], [0.01, 7.29, 24.98], [2.47, 7.28, 23.27], [0.01, 7.29, 21.86], [2.29, 7.3, 20.04], [2.43, 9.72, 31.51], [4.87, 9.72, 30.05], [2.44, 9.72, 28.35], [-2.42, 2.42, 26.69], [2.45, 9.72, 24.98], [4.86, 9.72, 23.27], [2.52, 9.8, 21.56], [5.07, 9.51, 19.7], [-2.43, 4.85, 31.51], [0.0, 4.86, 30.05], [-2.42, 4.86, 28.35], [0.01, 4.85, 26.69], [-2.42, 4.85, 24.98], [0.01, 4.83, 23.27], [-2.51, 4.77, 21.54], [0.0, 4.99, 20.04], [2.43, 4.85, 31.51], [-2.43, 12.15, 30.05], [2.44, 4.86, 28.35], [-2.42, 12.15, 26.69], [2.45, 4.85, 24.98], [-2.44, 12.14, 23.27], [2.52, 4.78, 21.54], [-2.22, 12.35, 19.7], [4.87, 7.29, 31.51], [0.0, 14.59, 30.05], [4.88, 7.29, 28.35], [-7.28, 7.29, 26.69], [4.88, 7.29, 24.98], [-7.29, 7.29, 23.36], [4.83, 7.28, 21.68], [0.0, 14.58, 20.29], [0.0, 2.42, 31.51], [-4.86, 9.72, 30.05], [0.01, 2.42, 28.35], [-4.85, 9.72, 26.69], [0.01, 2.42, 24.98], [-4.85, 9.73, 23.26], [0.01, 2.46, 21.68], [-5.07, 9.51, 19.7]], "relaxed_positions_A": [[3.65, 10.94, 6.89], [-1.82, 5.48, 6.95], [-1.82, 5.47, 9.41], [-3.65, 3.65, 9.26], [-3.65, 3.65, 11.91], [-1.82, 5.47, 11.91], [-1.82, 5.48, 14.44], [-3.65, 3.65, 14.73], [3.65, 10.95, 17.13], [-1.86, 5.43, 16.81], [-3.65, 7.29, 6.89], [-1.82, 9.13, 6.95], [-1.82, 9.12, 9.41], [-3.65, 7.3, 9.26], [-3.65, 7.3, 11.91], [-1.82, 9.12, 11.91], [-1.82, 9.11, 14.44], [-3.65, 7.3, 14.73], [-3.68, 7.3, 17.12], [-1.86, 9.16, 16.81], [0.0, 14.59, 6.89], [-5.47, 9.13, 6.95], [-5.47, 9.12, 9.41], [-7.29, 7.3, 9.26], [0.0, 0.0, 11.91], [1.82, 1.82, 11.91], [-5.47, 9.13, 14.41], [-0.0, 0.0, 14.67], [-7.3, 7.3, 17.07], [1.79, 1.79, 16.78], [0.0, 3.65, 6.89], [1.83, 5.48, 6.95], [1.83, 5.47, 9.41], [0.0, 3.65, 9.26], [0.0, 3.65, 11.91], [1.82, 5.47, 11.91], [1.82, 5.48, 14.44], [-0.0, 3.65, 14.73], [-0.0, 3.62, 17.12], [1.86, 5.44, 16.81], [0.0, 7.29, 6.89], [1.83, 9.13, 6.95], [1.83, 9.12, 9.41], [0.0, 7.3, 9.26], [0.0, 7.3, 11.91], [1.82, 9.12, 11.91], [1.82, 9.11, 14.44], [-0.0, 7.3, 14.8], [0.0, 7.3, 17.22], [1.86, 9.15, 16.81], [0.0, 10.94, 6.89], [-5.47, 5.48, 6.95], [1.83, 12.77, 9.41], [0.0, 10.95, 9.26], [0.0, 10.95, 11.91], [-5.47, 5.47, 11.91], [1.83, 12.76, 14.41], [-0.0, 10.94, 14.73], [-0.0, 10.97, 17.12], [-5.5, 5.51, 16.78], [-3.65, 10.94, 6.89], [-1.82, 12.77, 6.95], [-1.82, 12.77, 9.41], [-3.65, 10.95, 9.26], [3.65, 3.65, 11.91], [5.47, 5.47, 11.91], [-1.83, 12.76, 14.41], [-3.65, 10.95, 14.73], [-3.65, 10.95, 17.13], [5.5, 5.51, 16.78], [3.65, 7.29, 6.89], [-1.82, 1.83, 6.95], [5.48, 9.12, 9.41], [3.65, 7.3, 9.26], [3.65, 7.3, 11.91], [-1.82, 1.82, 11.91], [5.47, 9.13, 14.41], [3.65, 7.3, 14.73], [3.67, 7.3, 17.12], [-1.79, 1.79, 16.78], [-2.44, 9.72, 31.92], [-0.0, 9.72, 30.46], [-2.43, 9.72, 28.75], [0.01, 9.72, 27.1], [-2.43, 9.72, 25.39], [0.01, 9.73, 23.61], [-2.46, 9.76, 21.83], [0.01, 9.62, 20.17], [-0.01, 12.15, 31.92], [2.43, 12.15, 30.46], [0.0, 12.15, 28.75], [-4.86, 4.85, 27.1], [0.01, 12.15, 25.39], [2.45, 12.14, 23.61], [0.01, 12.12, 21.88], [2.3, 12.29, 20.04], [-4.87, 7.29, 31.92], [-2.44, 7.29, 30.46], [-4.86, 7.29, 28.75], [-2.43, 7.29, 27.1], [-4.86, 7.29, 25.39], [-2.44, 7.29, 23.61], [-4.83, 7.29, 21.88], [-2.33, 7.28, 20.17], [-0.01, 7.29, 31.92], [2.43, 7.29, 30.46], [0.0, 7.29, 28.75], [2.44, 7.29, 27.1], [0.01, 7.29, 25.39], [2.45, 7.29, 23.61], [0.0, 7.29, 21.97], [2.34, 7.28, 20.17], [2.43, 9.72, 31.92], [4.86, 9.72, 30.46], [2.44, 9.72, 28.75], [-2.43, 2.42, 27.1], [2.44, 9.72, 25.39], [4.86, 9.73, 23.61], [2.47, 9.76, 21.83], [5.0, 9.59, 20.04], [-2.44, 4.85, 31.92], [-0.0, 4.85, 30.46], [-2.43, 4.86, 28.75], [0.01, 4.85, 27.1], [-2.43, 4.85, 25.39], [0.01, 4.84, 23.61], [-2.46, 4.82, 21.83], [0.01, 4.95, 20.17], [2.43, 4.85, 31.92], [-2.44, 12.15, 30.46], [2.44, 4.86, 28.75], [-2.43, 12.15, 27.1], [2.44, 4.85, 25.39], [-2.44, 12.14, 23.61], [2.47, 4.82, 21.84], [-2.29, 12.29, 20.04], [4.86, 7.29, 31.92], [-0.0, 14.59, 30.46], [4.87, 7.29, 28.75], [-7.29, 7.29, 27.1], [4.87, 7.29, 25.39], [-7.29, 7.29, 23.63], [4.84, 7.29, 21.88], [0.0, 14.58, 20.37], [-0.01, 2.42, 31.92], [-4.87, 9.72, 30.46], [0.0, 2.42, 28.75], [-4.86, 9.72, 27.1], [0.01, 2.42, 25.39], [-4.85, 9.73, 23.61], [0.0, 2.45, 21.88], [-4.99, 9.59, 20.04]], "largest_force_eV_per_A": 0.035}, "run_times": ["structure search with the learned potential PET-MAD and D3 (152 atoms): 208 s on 16 vCPUs (AMD EPYC).", "r²SCAN+rVV10 relaxation of a slab in our DFT code, 3 runs (80 to 152 atoms): 799 to 2,983 s each on 16 vCPUs (AMD EPYC, Intel Xeon).", "r²SCAN+rVV10 single point of a slab in our DFT code, 3 runs (80 to 152 atoms): 672 to 3,691 s each on 16 vCPUs (Intel Xeon).", "r²SCAN+rVV10 relaxation of a slab in our DFT code, 2 runs (72 atoms): 81 to 116 s each on 16 vCPUs (Intel Xeon).", "r²SCAN+rVV10 single point of a slab in our DFT code, 2 runs (72 atoms): 105 to 254 s each on 16 vCPUs (Intel Xeon)."]}